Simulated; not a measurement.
{"formula": "Zn3P2S8", "space_group": "P-4n2", "property": "an insulator's gap by self-consistent GW, the same whatever the starting functional", "method": {"name": "QSGW, starting from the crystal as relaxed in r²SCAN", "program": "VASP 6.6.1; our DFT code", "as_run": ["QSGW, by VASP on top of our DFT code's G₀W₀, on the structure that r²SCAN relaxed in our DFT code, without spin–orbit coupling or phonons. Starting from HSE06, the levels and orbitals are iterated in both G and the screening."], "by_quantity": ["band gap, least direct gap: QSGW"], "in_general": "Quasiparticle self-consistent GW iterates the levels and orbitals until they reproduce themselves, so it doesn't depend on the starting functional. Its screening lacks the attraction between electrons and holes and is too weak, so its gaps were 0.55 eV wider than measured ones on average over 154 crystals (Großmann and colleagues, 2025). Spin–orbit coupling and phonons, which both narrow gaps, are left out. Our DFT code calculates the first step and VASP the further cycles. Our own scripts extrapolate the first step in plane waves and k-points, add the cycles' change, corrected for their coarse mesh, and interpolate onto denser bands."}, "notes": ["QSGW, by VASP on top of our DFT code's G₀W₀, on the structure that r²SCAN relaxed in our DFT code, without spin–orbit coupling or phonons. Starting from HSE06, the levels and orbitals are iterated in both G and the screening."], "values": {"band_gap_by_QSGW_in_eV": 4.7, "least_direct_gap_by_QSGW_in_eV": 4.7}, "structure": {"cell": {"a": 7.833, "c": 9.096}, "sites": [["Zn", "2a", 0, 0, 0], ["Zn", "4h", 0, 0.5, 0.0154], ["P", "4f", 0.2423, 0.2577, 0.25], ["S", "8i", 0.0235, 0.7485, 0.8622], ["S", "8i", 0.0312, 0.237, 0.3749]], "relaxed_in": "r²SCAN", "starting_structure": "a measured one from the Crystallography Open Database"}, "notes_on_the_results": {"notes": ["Band gap by QSGW: 4.70 eV, direct, at Γ.", "Between the two edge states HSE06 gives a gap of 3.46 eV, one step of GW from it gives 4.38 and QSGW gives 4.70."], "on_the_method": {"caveats": ["The numerical error is about ±0.09 eV, its largest part from the first step's extrapolations."], "uncertainty_of_the_calculation": {"band gap": "0.09 eV"}}}, "run_times": {"this_calculation": ["Our DFT code, G₀W₀@HSE06 quasiparticle energies with their ground state (26 atoms, 4 k-points, 1,361 bands, 100 eV screening cutoff): 2.1 min on 4 vCPUs (AMD EPYC).", "Our DFT code, G₀W₀@HSE06 quasiparticle energies with their ground state (26 atoms, 8 k-points, 1,361 bands, 100 eV screening cutoff): 81 s on 16 vCPUs (AMD EPYC).", "Our DFT code, G₀W₀@r²SCAN quasiparticle energies with their ground state, 2 runs (26 atoms, 1 k-point): 18 s (1,361 bands, 100 eV screening cutoff) and 29 s (1,482 bands, 105 eV screening cutoff) on 4 vCPUs (AMD EPYC).", "Our DFT code, G₀W₀@r²SCAN quasiparticle energies with their ground state (26 atoms, 1 k-point, 2,804 bands, 165 eV screening cutoff): 25 s on 16 vCPUs (AMD EPYC).", "Our DFT code, G₀W₀@r²SCAN quasiparticle energies with their ground state (26 atoms, 1 k-point, 5,431 bands, 260 eV screening cutoff): 1.7 min on 60 vCPUs (AMD EPYC).", "Our DFT code, r²SCAN single point with band energies (26 atoms, 3×3×3 k-mesh, bands at 1 k-point): 12 s on 4 vCPUs (AMD EPYC)."]}}